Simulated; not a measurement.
{"formula": "BeGeN2", "space_group": "I-42d", "property": "surface energy and band edges", "of": {"face": "(1 1 2)", "terminations": ["N, with N at 0.09 Å and BeGe at 0.65 Å beneath it as cut", "BeGe, with N at 0.56 Å beneath it as cut"]}, "method": {"name": "r²SCAN on a slab", "program": "dft"}, "notes": ["The cut breaks 6.6 Be–N (1.77 Å) and 6.6 Ge–N (1.86 Å) bonds per nm², for the two new faces together.", "The slab's two sides differ, so its energy and stress are their means, and any pair of numbers is in the order of the terminations.", "The slab is bare and stoichiometric. A learned potential (PET-OMat) chose its cut.", "The remaining notes are on the crystal's structure and ground state.", "The gap in r²SCAN is typically 20 to 30% too narrow, by our tests."], "caution": "Some of these results are doubtful; see the notes after them.", "values": {"mean_surface_energy_J_per_m2": null, "ionisation_energy_eV": null, "electron_affinity_eV": null}, "structure": {"cell": {"a": 4.177, "c": 8.429}, "sites": [["Be", "4a", 0, 0, 0], ["Ge", "4b", 0, 0, 0.5], ["N", "8d", 0.2321, 0.25, 0.125]], "relaxed_in": "r²SCAN", "starting_structure": "a calculated one from the Alexandria database", "slab": {"atoms": 64, "thickness_A": 19.4, "surface_cell": {"a": 5.15, "b": 5.91, "gamma": 90.0}}}, "ground_state": {"method": "r²SCAN", "program": "dft", "energy_above_hull_meV_per_atom": 0, "magnetic_order": "none"}, "notes_on_the_results": {"notes": ["As cut, the slab has an electric field inside, from a polar cut or from charge that passes between its sides, and it wasn't relaxed. Another termination of this face needn't have one. Such a field tilts a slab's levels, and makes its energy depend on its thickness. So its figures are unreliable, and none is given as a value."], "on_the_method": {"known_error": "None applies, since it gives no value."}}, "run_times": {"this_property": ["The learned potential PET-OMat, first guess at the structure, which DFT may not use (8 atoms): 7 s on 4 vCPUs (Intel Xeon).", "The learned potential PET-OMat, screening and relaxations of candidate slabs, 4 runs (at most 128 atoms): from 34 s (1 face) to 4.2 min (13 faces) on 16 vCPUs, summing to 7.7 min.", "r²SCAN relaxation in a fixed cell, 5 runs (cell with vacuum): from 9 s (32 atoms, 16 k-points, 5 steps) to 66 s (80 atoms, 36 k-points, 5 steps) on 16 vCPUs, summing to 2.8 min.", "r²SCAN single point, 10 runs: from 4 s (8 atoms, 144 k-points) to 58 s (8 atoms, 2,970 k-points) on 4 vCPUs, summing to 4.2 min.", "r²SCAN single point, 14 runs: from 9 s (48 atoms, 16 k-points, cell with vacuum) to 2.6 min (80 atoms, 78 k-points, cell with vacuum) on 16 vCPUs, summing to 12 min.", "r²SCAN single point with band energies, 2 runs (cell with vacuum): 24 s (48 atoms, 16 k-points, bands at 38 k-points) and 99 s (80 atoms, 78 k-points, bands at 21 k-points) on 16 vCPUs (AMD EPYC).", "r²SCAN single point with band energies, 2 runs (8 atoms, bands at 1 k-point): 3 s (75 k-points) and 9 s (5×5×5 k-mesh) on 4 vCPUs.", "HSE06 single point with band energies (8 atoms, 75 k-points, bands at 1 k-point): 7 s on 16 vCPUs (AMD EPYC).", "HSE06 single point, 2 runs (cell with vacuum): 21 s (32 atoms, 9 k-points) and 76 s (48 atoms, 15 k-points) on 16 vCPUs (AMD EPYC).", "Together these used 7.3 vCPU-hours.", "These runs were for 6 cuts of its faces together."]}}